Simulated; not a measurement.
{"formula": "C4H18Cl6Hg3N2O2S2", "space_group": "P-1", "property": "Bader charges", "method": {"name": "r²SCAN+rVV10, with Bader's analysis of the density", "program": "our DFT code", "known_error": "In our tests on over 100 crystals, our DFT code's and VASP's mean charges of an element differed by 0.01 e in the median, and by about 0.3 e at most, in perchlorates, where our DFT code's match a calculation with all the electrons."}, "notes": ["Sites are numbered by element in the order of the structure's list, and are given only where an element's atoms differ by 0.05 e or more.", "A Bader charge is not an oxidation state: in a salt it's usually smaller, and in an alloy it also counts how the atoms share the space.", "Our own script averages the atoms' charges, and gives any maximum of the density on a bond between two like atoms of a non-metal or metalloid to those atoms.", "The values leave out spin–orbit coupling.", "The remaining notes are on the crystal's structure and ground state.", "The gap in r²SCAN+rVV10 is typically 20 to 30% too narrow, by our tests."], "values": {"mean_charges_e": {"N": -1.14, "H": 0.34, "Hg": 0.79, "C": 0.1, "O": -1.24, "S": -0.18, "Cl": -0.63}, "charges_of_unlike_sites_e": {"H1": 0.11, "H2": 0.52, "H3": 0.05, "H4": 0.09, "H5": 0.49, "H6": 0.6, "H7": 0.1, "H8": 0.48, "H9": 0.6, "Hg1": 0.73, "Hg2": 0.83, "C1": -0.1, "C2": 0.31, "Cl1": -0.54, "Cl2": -0.69, "Cl3": -0.66}, "mean_basin_volumes_Å3": {"N": 12.3, "H": 3.9, "Hg": 21.7, "C": 8.4, "O": 19.2, "S": 23.0, "Cl": 29.7}}, "structure": {"cell": {"a": 6.81, "b": 8.608, "c": 8.865, "alpha": 110.48, "beta": 102.06, "gamma": 99.38}, "sites": [["N", "2i", 0.1586, 0.6995, 0.462], ["H", "2i", -0.009, 0.6675, 0.1094], ["H", "2i", 0.0222, 0.668, 0.4928], ["H", "2i", 0.1305, 0.9387, 0.4697], ["H", "2i", 0.1701, 0.3378, 0.7591], ["H", "2i", 0.1865, 0.5883, 0.3883], ["H", "2i", 0.2714, 0.3005, 0.3974], ["H", "2i", 0.2871, 0.8487, 0.3459], ["H", "2i", 0.2822, 0.7547, 0.5704], ["H", "2i", 0.3453, 0.4162, 0.5861], ["Hg", "1a", 0, 0, 0], ["Hg", "2i", 0.5024, 0.2509, 0.0009], ["C", "2i", 0.045, 0.2563, 0.7778], ["C", "2i", 0.1431, 0.8206, 0.3773], ["O", "2i", 0.2314, 0.3844, 0.4843], ["S", "2i", 0.1571, 0.0879, 0.811], ["Cl", "2i", 0.1348, 0.6812, 0.849], ["Cl", "2i", 0.4098, 0.1058, 0.2443], ["Cl", "2i", 0.4135, 0.5477, 0.1905]], "relaxed_in": "r²SCAN+rVV10", "starting_structure": "a measured one from the Crystallography Open Database"}, "ground_state": {"method": "r²SCAN+rVV10", "program": "our DFT code", "energy_above_hull_meV_per_atom": 63, "magnetic_order": "none"}, "run_times": {"this_property": ["Our DFT code, r²SCAN+rVV10 single point with Bader charges (37 atoms, 96 k-points): 24 s on 16 vCPUs (AMD EPYC)."]}}